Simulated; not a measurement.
{"formula": "In2AlN3", "space_group": "Cmc2_1", "property": "dielectric response", "method": {"name": "r²SCAN perturbation theory, at 0 K", "program": "dft", "known_error": "In our tests against measurements, in r²SCAN, electronic permittivities of main-group and closed-shell compounds were typically 4% too high (65 crystals), and static ones under 20 were 4% off (85, mostly measured at room temperature)."}, "notes": ["In our tests on crystals that have gaps under 1.5 eV and no Pb or Bi, the electronic permittivity was up to 40% off.", "The indices and the reflectance, at normal incidence, hold well below the gap and above the vibrations, and the polarisability is by Clausius and Mossotti's relation. A single permittivity is a mean over directions, and the single index and the reflectance follow from the mean electronic permittivity. The principal indices are listed lowest first, and the birefringence is their spread.", "Tensors have x along a and y in the plane of a and b, and a Born tensor is that of the atom at its site's listed position, with a row for each direction of the field. An element's sites are numbered in the structure's order.", "The listed frequencies are harmonic, at Γ and transverse, with each degenerate set given once. Stability away from Γ wasn't calculated.", "The static permittivity is for a cell that keeps its shape, so it leaves out any part from a piezoelectric strain.", "The remaining notes are on the crystal's structure and ground state.", "The gap in r²SCAN is typically 20 to 30% too narrow, by our tests."], "caution": "Some of these results are doubtful; see the notes after them.", "structure": {"cell": {"a": 10.206, "b": 5.874, "c": 5.442}, "sites": [["In", "8b", 0.1619, 0.1736, 0], ["Al", "4a", 0, 0.341, 0.4976], ["N", "4a", 0, 0.3681, 0.1487], ["N", "8b", 0.1512, 0.1817, 0.601]], "relaxed_in": "r²SCAN", "starting_structure": "a calculated one from the Alexandria database"}, "values": {"static_permittivity": 11.0, "electronic_permittivity": 6.09, "ionic_permittivity": 4.95, "refractive_index": 2.47, "principal_refractive_indices": [2.46, 2.463, 2.481], "birefringence": 0.021, "reflectance_below_the_gap": 0.179, "electronic_polarisability_Å3_per_formula_unit": 12.3, "static_permittivity_tensor": [[10.5, 0, 0], [0, 10.5, 0], [0, 0, 12.1]], "electronic_permittivity_tensor": [[6.05, 0, 0], [0, 6.07, 0], [0, 0, 6.15]], "born_charges_e": [{"site": "In", "mean": 2.9, "tensor": [[2.84, -0.25, -0.13], [0.22, 2.82, 0.08], [0.2, -0.13, 3.04]]}, {"site": "Al", "mean": 2.52, "tensor": [[2.54, 0, 0], [0, 2.51, 0.25], [0, -0.33, 2.5]]}, {"site": "N1", "mean": -2.79, "tensor": [[-2.58, 0, 0], [0, -2.81, 0.07], [0, 0.14, -2.97]]}, {"site": "N2", "mean": -2.77, "tensor": [[-2.82, 0.19, -0.07], [0.06, -2.67, 0.03], [-0.07, 0.03, -2.81]]}], "infrared_active_frequencies_cm-1": [110, 141, 162, 187, 187, 188, 263, 308, 319, 371, 426, 482, 502, 524, 534, 535, 549, 552, 587, 621, 667, 671, 679, 691, 696], "permittivity_that_each_adds": [0.0, 0.0, 0.02, 0.02, 0.0, 0.01, 0.49, 0.29, 0.38, 0.0, 0.02, 1.06, 0.15, 0.78, 0.12, 0.18, 0.01, 0.49, 0.11, 0.23, 0.07, 0.28, 0.0, 0.17, 0.05], "other_optical_frequencies_cm-1": [106, 141, 166, 345, 484, 530, 542, 660], "highest_polar_longitudinal_frequency_cm-1": 753}, "ground_state": {"method": "r²SCAN", "program": "dft", "energy_above_hull_meV_per_atom": 12, "magnetic_order": "none"}, "notes_on_the_results": {"notes": ["The k-mesh may be coarse for the vibrations. It wasn't refined further, since a small error in their forces would change the static permittivity by under 4%.", "The least direct gap is only 1.36 eV in r²SCAN, whose gaps are usually too narrow, so the electronic permittivity and the figures that follow from it may be too large. In our tests r²SCAN's ε∞ was 7% above measurement in GaAs, but 29% in Cu₂O, whose band edge has d states.", "Of the 4.95 that the ions add to the mean permittivity, 1.06 comes from the vibration at 482 cm⁻¹ (kinetic energy 85% N and 11% Al), 0.78 from that at 524 cm⁻¹ (85% N and 10% Al) and 0.49 from that at 263 cm⁻¹ (54% Al, 25% N and 21% In). The polar vibrations' mean frequency, weighted by what each adds and taken over inverse squares, is 426 cm⁻¹. That leaves out those under 263 cm⁻¹, which together add only 0.06.", "The lowest optical vibration's kinetic energy is 90% In, and the highest one's 93% N."]}, "run_times": {"this_property": ["r²SCAN DFPT Γ-point phonons, permittivity and Born charges with their ground state (12 atoms, 144 k-points, 576-point k-mesh for the density and further k-points of its own for the field's response): 8.1 min on 4 vCPUs (Intel Xeon 6975P-C)."]}}